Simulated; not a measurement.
{"formula": "Tl3RhCl7", "space_group": "Cm", "property": "plasma frequency and Fermi velocity", "method": {"name": "r²SCAN+rVV10", "program": "The DFT code and BoltzTraP2 26.3.1", "known_error": "In our tests on 28 metals, its plasma frequencies missed the measured ones by 13% in the median and were mostly too high, most of all in the magnets Fe and FeSn, at 1.7 and 2.6 times the measured."}, "notes": ["BoltzTraP2 interpolated the bands from 528 irreducible k-points. The sums over the Fermi surface are at 300 K, without spin–orbit coupling. The plasma frequency is Drude's, unscreened. All electrons are taken to have one mean free path λ, which isn't calculated. Correlations that make electrons heavier are left out."], "caution": "The crystal's structure or ground state is in some doubt; see the notes after the results.", "values": {"plasma_frequency_eV": 1.12, "rms_fermi_velocity_1e5_m_per_s": 1.37, "resistivity_times_mean_free_path_1e-16_ohm_m2": 55.3, "lowest_plasma_frequency_eV": 0.89, "highest_plasma_frequency_eV": 1.39, "resistivity_times_mean_free_path_along_best_axis_1e-16_ohm_m2": 36.7, "resistivity_times_mean_free_path_along_worst_axis_1e-16_ohm_m2": 84.8}, "structure": {"cell": {"a": 9.793, "b": 9.864, "c": 6.863, "beta": 117.52}, "sites": [["Tl", "2a", 0, 0, 0], ["Tl", "4b", 0.009, 0.2538, 0.6079], ["Rh", "2a", 0.5133, 0, 0.1238], ["Cl", "2a", 0.3674, 0, 0.3142], ["Cl", "2a", 0.6544, 0, 0.9249], ["Cl", "2a", 1.0452, 0, 0.4279], ["Cl", "4b", 0.1722, 0.3326, 0.359], ["Cl", "4b", 0.355, 0.173, 0.8978]], "relaxed_in": "r²SCAN+rVV10", "starting_structure": "a calculated one from the Alexandria database"}, "ground_state": {"method": "r²SCAN+rVV10", "program": "dft", "energy_above_hull_meV_per_atom": 100, "magnetic_order": "none"}, "notes_on_the_results": {"notes": ["The plasma frequency is 1.39 eV at 6° from a, 1.02 at 6° from the normal to the ab plane and 0.89 along b, with a root mean square of 1.12. On their own k-mesh, these sums have 0.69 states per eV and atom at the Fermi level.", "The resistivity times λ is 36.7 × 10⁻¹⁶ Ω m² at 3° from a, 66.0 at 3° from the normal to the ab plane and 84.8 along b, with a harmonic mean of 55.3.", "The remaining notes are on the crystal's structure and ground state.", "The crystal's relaxation moved far from the starting structure.", "The ground state's Fermi level lies about 0.2 eV below a gap of about 1.2 eV, with 1 hole between them for every 11 atoms.", "In our runs, under 1% of the halogen-rich crystals that began from a measured structure were metals without moments. So the real crystal may distort, split its valences or take moments, and have a gap, though HSE06 seldom opened one in such a metal's own structure."]}, "run_times": {"this_property": ["r²SCAN+rVV10 single point with band energies, 5 runs (11 atoms, 160 k-points): from 13 s (bands at 74 k-points) to 41 s (bands at 320 k-points) on 16 vCPUs (Intel Xeon), summing to 2.6 min.", "BoltzTraP2, band interpolation and Boltzmann transport, 3 runs (11 atoms, 2 bands): from 2 s (74 irreducible k-points) to 2 s (528 irreducible k-points) on 4 vCPUs (AMD EPYC), summing to 6 s.", "Together these used 43 vCPU-minutes."]}}